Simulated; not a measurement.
{"formula": "CaLaCu", "space_group": "I4mm", "property": "one free layer's structure and bands, and the energy to peel it off the crystal", "method": {"name": "r²SCAN+rVV10", "program": "dft", "known_error": "In our tests its exfoliation energies lay within the wide scatter of measurements for three crystals and 35% under the one measurement for a fourth, and of gapless layers only graphene has been compared, whose work function it put 0.3 eV too low."}, "notes": ["The layer is polar, so its work functions are for its lower face and then its upper one, by the heights in its structure.", "The layer's values leave out spin–orbit coupling.", "The layer was relaxed with about 14 Å of vacuum between its images, keeping its symmetry, and wasn't tested for distortions or unstable vibrations. Its cell is converged to about 0.3% by its stress, with any steps made between relaxations in fixed cells.", "The space group and the ground state are the bulk crystal's, as are the sizes of the errors in the later notes, though their warnings about the method hold for the layer too."], "caution": "Some of these results are doubtful; see the notes after them.", "values": {"exfoliation_energy_meV_per_Å2": 79.4, "exfoliation_energy_meV_per_atom": 340, "layer_band_gap_eV": 0.0, "layer_states_at_fermi_level_per_eV_per_atom": 0.71, "layer_work_function_eV": [3.43, 3.33], "layer_step_in_vacuum_level_eV": 0.1, "layer_magnetic_order": null, "layer_thickness_between_outermost_nuclei_Å": 3.4, "layer_strain_when_freed_percent": -1.0, "layer_spacing_in_the_crystal_Å": 6.71, "shortest_contact_between_layers_Å": 4.11}, "structure": {"free_layer": {"layer_group_in_its_standard_setting": "p4mm", "cell": {"a": 3.549, "b": 3.549, "gamma": 90.0}, "columns": ["element", "x", "y", "height_Å"], "atoms": [["Ca", 0.0, 0.0, -1.7], ["La", 0.0, 0.0, 1.7], ["Cu", 0.5, 0.5, 0.022]], "relaxed_in": "r²SCAN+rVV10"}, "bulk_crystal": {"cell": {"a": 3.584, "c": 13.421}, "sites": [["Ca", "2a", 0, 0, 0], ["La", "2a", 0, 0, 0.2589], ["Cu", "2a", 0, 0, 0.6334]], "relaxed_in": "r²SCAN+rVV10", "starting_structure": "a calculated one from the Alexandria database"}}, "ground_state": {"method": "r²SCAN+rVV10", "program": "dft", "energy_above_hull_meV_per_atom": 86, "magnetic_order": "ferromagnetic"}, "notes_on_the_results": {"notes": ["Those differ slightly, which adds to the error of any difference between the runs, and can by itself fail a check.", "The crystal's moments died in the free layer, and its values are without them. But its runs passed through a lower state on the way, so it may well be magnetic, and no order is given.", "The shortest contact between the crystal's layers is Ca–La, which may be partly a chemical bond, unlike those in the van der Waals crystals of our tests.", "The remaining notes are on the crystal's structure and ground state.", "Another structure of this formula, one from Alexandria in space group Cmcm, lies 57 meV per atom below the crystal.", "DFT often gives a metal weak moments that the real one lacks, so this one's may not be real."]}, "run_times": {"this_property": ["r²SCAN+rVV10 single point (3 atoms, 2,560 k-points, spin-polarised): 93 s on 4 vCPUs (AMD EPYC).", "r²SCAN+rVV10 single point (3 atoms, 2,560 k-points, spin-polarised): 3.1 min on 16 vCPUs (Intel Xeon).", "r²SCAN+rVV10 single point, 5 runs (3 atoms, 256 k-points, cell with vacuum): from 35 s to 2.6 min (spin-polarised) on 4 vCPUs (Intel Xeon), summing to 9.8 min.", "r²SCAN+rVV10 relaxation in a fixed cell, 3 runs (3 atoms, 256 k-points, cell with vacuum): from 57 s to 73 s (both of those: 4 steps) on 4 vCPUs (Intel Xeon), summing to 3.2 min.", "r²SCAN+rVV10 single point with band energies (3 atoms, 256 k-points, bands at 130 k-points, cell with vacuum): 36 s on 4 vCPUs (Intel Xeon).", "Together these used 1.8 vCPU-hours."]}}